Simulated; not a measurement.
{"guest": "Al", "face": "CoSi₂(110)", "about": "Al in place of Si, from the face inwards. That bears on whether it gathers at the face of a growing film of CoSi2, or is buried in it. The face was cut from the crystal with a = 5.35 Å, with Co and Si outermost.", "method": "Plane-wave PAW DFT in VASP 6.6.1, with its usual datasets at 450 eV. rev-vdW-DF2 made the structures, from the proposals of the learned potential PET-MAD. RPBE, BEEF-vdW and r²SCAN+rVV10 are single points on those, with all lengths scaled to each one's own lattice. The face is an ideal one, in a small cell with no other defect, and energies are electronic unless they say otherwise. The slab is Co24Si48, 9.5 Å thick with its lowest 24 atoms held, in a cell of 0.81 nm² by 23 Å. Its k-mesh is 2×2 shifted for structures and 4×4 shifted for energies, which are extrapolated from a Gaussian smearing of 0.2 eV, and have a dipole correction. The slab's runs have no spin, and each state was tested for a magnet from one start in rev-vdW-DF2. Against rev-vdW-DF2's, lengths are +0.7% in RPBE, +0.2% in BEEF-vdW, -0.7% in r²SCAN+rVV10. The guest is counted from solid Al, and the atom that it replaces from solid Si, which needn't be in equilibrium with this compound.", "search": "One Si atom was replaced in each of 3 of its planes. At each site, PET-MAD relaxed 32 starts up to 1.5 Å off the site, and DFT the lowest one or two that stayed within 2.4 Å of it and left the other atoms on theirs. Any structure in which whole planes of the film had slid was set aside, even if lower, since these values are for the unfaulted film. The guest may be lower between the atoms, on top of the face, or where a neighbour has filled the site, none of which is sought here, and nor is any barrier.", "known_errors": ["Our check against measurements, mostly quoted ones, had only lone atoms in pure metals, with no halogen and only two on a lattice site. It added the interstitials' zero-point energies. For the deepest H's energy against the enthalpy of solution in the bulk, in 14 cases (H), rev-vdW-DF2 was off by a mean 0.11 eV (24% of their mean size), and by 21% in the changes between them, which met our mark. The first figure is 42% in RPBE, 52% in BEEF-vdW and 23% in r²SCAN+rVV10. For the face's state against the deepest, beside the enthalpy of segregation, in 15 cases (C, S, Si and H), rev-vdW-DF2 was off by a mean 0.29 eV (23% of their mean size), and by 56% in the changes between them, which missed our mark. The first figure is 25% in RPBE, 25% in BEEF-vdW and 30% in r²SCAN+rVV10. Those on a lattice site were off by 0.70 eV (50%) and 0.75 eV (79%), against measurements that we had marked beforehand as weak.", "In random samples, the differences between a case's states and tops moved by a mean 0.01 eV (1% of their mean size) and at most 0.10 eV, in 174 cases, with two more k-points each way in rev-vdW-DF2. Lone atoms' formation energies then moved by a mean 0.01 eV (1% of their mean size) and at most 0.14 eV, in 171 cases. The Bader charges' grid wasn't tested.", "Our DFT code, a second code with its own datasets, differed on the energies between states and tops by a mean 0.02 eV (1% of their mean size) and at most 0.14 eV, in 122 cases, and in r²SCAN+rVV10 by a mean 0.02 eV (1% of their mean size) and at most 0.15 eV, in 122 cases. It didn't repeat the formation energies.", "On lattice sites, a larger slab moved those differences in rev-vdW-DF2 by a mean 0.11 eV (13% of their mean size) and at most 0.53 eV, in 18 cases, and the formation energies by a mean 0.09 eV (5% of their mean size) and at most 0.59 eV, in 20 cases.", "Between the atoms, a larger slab moved those differences in rev-vdW-DF2 by a mean 0.08 eV (4% of their mean size) and at most 0.37 eV, in 9 cases, and the formation energies by a mean 0.05 eV (4% of their mean size) and at most 0.20 eV, in 9 cases.", "With three times the starts, on the same potential, 1 of 119 states and 1 of 15 tops were new or over 0.05 eV lower."], "sites": [{"site_under_the_outermost_atoms_Å": 0.0, "the_guest_lies": "in the site", "formation_energy_eV": {"rev-vdW-DF2": -0.03, "RPBE": 0.03, "BEEF-vdW": -0.01, "r²SCAN+rVV10": 0.06, "range": "0.09 eV, of values near zero", "signs": "too near zero to tell"}, "energy_over_that_at_3.8_Å_eV": {"rev-vdW-DF2": -0.06, "RPBE": -0.01, "BEEF-vdW": -0.04, "r²SCAN+rVV10": -0.1, "range": "0.09 eV, of values near zero", "signs": "too near zero to tell"}, "in_rev-vdW-DF2": {"move_off_the_site_Å": 0.09, "height_over_the_clean_face's_outermost_atoms_Å": 0.05, "nearest_neighbours_Å": {"Co": [2.39, 2.41, 2.41], "Si": [2.65, 2.69, 2.69, 2.76]}, "bader_charge_e": 1.5, "largest_move_of_a_film_atom_Å": 0.11, "it_and_its_neighbours_Å": "Al 0.00 0.00 0.05; Co -0.78 -1.11 -1.91; Co 2.41 0.02 0.00; Co -0.79 2.28 0.00; Si 1.53 2.16 -0.03; Si 1.56 -1.08 -1.85; Si -1.53 1.11 -1.85; Si -1.59 -2.25 -0.10"}}, {"site_under_the_outermost_atoms_Å": 1.9, "the_guest_lies": "in the site", "formation_energy_eV": {"rev-vdW-DF2": 0.05, "RPBE": 0.07, "BEEF-vdW": 0.05, "r²SCAN+rVV10": 0.16, "range": "0.11 eV, of values near zero", "signs": "agree"}, "energy_over_that_at_3.8_Å_eV": {"rev-vdW-DF2": 0.02, "RPBE": 0.02, "BEEF-vdW": 0.01, "r²SCAN+rVV10": 0.0, "range": "0.02 eV, of values near zero", "signs": "too near zero to tell"}, "in_rev-vdW-DF2": {"move_off_the_site_Å": 0.01, "height_over_the_clean_face's_outermost_atoms_Å": -1.87, "nearest_neighbours_Å": {"Co": [2.39, 2.39, 2.39, 2.4], "Si": [2.6, 2.6, 2.65, 2.68, 2.68, 2.68]}, "bader_charge_e": 1.99, "largest_move_of_a_film_atom_Å": 0.09, "it_and_its_neighbours_Å": "Al 0.00 0.00 -1.87; Co 2.39 0.00 -1.91; Co -0.80 -1.13 0.08; Co -0.79 2.26 -1.90; Co -0.79 -1.12 -3.85; Si 1.52 -1.11 -0.08; Si -1.55 1.07 -0.08; Si -1.53 -2.16 -1.86; Si 1.54 -1.08 -3.78; Si -1.53 1.09 -3.78; Si 1.55 2.19 -1.87"}}, {"site_under_the_outermost_atoms_Å": 3.8, "the_guest_lies": "in the site", "formation_energy_eV": {"rev-vdW-DF2": 0.03, "RPBE": 0.05, "BEEF-vdW": 0.03, "r²SCAN+rVV10": 0.16, "range": "0.13 eV, of values near zero", "signs": "too near zero to tell"}, "in_rev-vdW-DF2": {"move_off_the_site_Å": 0.04, "height_over_the_clean_face's_outermost_atoms_Å": -3.76, "nearest_neighbours_Å": {"Co": [2.38, 2.38, 2.38, 2.4], "Si": [2.66, 2.66, 2.68, 2.68, 2.69, 2.69]}, "bader_charge_e": 1.97, "largest_move_of_a_film_atom_Å": 0.13, "it_and_its_neighbours_Å": "Al 0.00 0.00 -3.76; Co 2.38 0.00 -3.78; Co -0.79 2.24 -3.78; Co -0.79 -1.12 -5.71; Co -0.80 -1.13 -1.80; Si 1.53 2.17 -3.80; Si -1.54 -2.18 -3.77; Si -1.54 1.11 -1.87; Si 1.56 -1.08 -1.87; Si 1.54 -1.09 -5.67; Si -1.54 1.09 -5.67"}}], "run_times": ["rev-vdW-DF2 single points on a crystal at several volumes in VASP, 3 runs (1 to 3 atoms): 364 to 395 s each on 16 vCPUs (AMD EPYC).", "RPBE single points on a crystal at several volumes in VASP, 3 runs (1 to 3 atoms): 19 to 37 s each on 16 vCPUs (AMD EPYC).", "BEEF-vdW single points on a crystal at several volumes in VASP, 3 runs (1 to 3 atoms): 347 to 445 s each on 16 vCPUs (AMD EPYC).", "r²SCAN+rVV10 single points on a crystal at several volumes in VASP, 3 runs (1 to 3 atoms): 100 to 367 s each on 16 vCPUs (AMD EPYC).", "a search with the learned potential PET-MAD, 4 runs (72 atoms): 59 to 94 s each on 16 vCPUs (AMD EPYC, Intel Xeon).", "rev-vdW-DF2 relaxation of a slab in VASP, with the learned potential PET-MAD choosing the steps, 5 runs (72 atoms): 382 to 518 s each on 16 vCPUs (AMD EPYC).", "rev-vdW-DF2 single point on a slab in VASP, with Bader's charges by critic2, 4 runs (72 atoms): 470 to 645 s each on 16 vCPUs (AMD EPYC).", "RPBE, BEEF-vdW and r²SCAN+rVV10 single points on a slab in VASP, 4 runs (72 atoms): 1,932 to 3,251 s each on 16 vCPUs (AMD EPYC, Intel Xeon).", "rev-vdW-DF2 test for spin in VASP, 4 runs (72 atoms): 742 to 1,066 s each on 16 vCPUs (AMD EPYC, Intel Xeon)."]}